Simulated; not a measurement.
{"formula": "CdZnS2", "space_group": "P-4m2", "property": "point defect", "of": {"defect": "F on S's site"}, "method": {"name": "HSE06 supercell at one k-point, with the atoms held where r²SCAN left them after a search in PBEsol, and corrected for its size", "program": "VASP 6.6.1, with our DFT code for the band gap and the permittivities, and pydefect 0.10.1 for the correction", "known_error": "Twenty donors' levels were 0.13 eV from measured ones on average, but the eight deeper than 0.1 eV were 0.3 off and the worst 1.2."}, "notes": ["Charges from +1 to −1 were calculated, in a supercell of 48 atoms whose images lie 10.5 Å apart. There, at one k-point, VASP relaxed nine defect structures with PBEsol, and then, with r²SCAN, the best at each charge that the defect held. A relaxation stops, often at its first step in the second functional, once it is predicted to gain under 4 meV more in the first or 8 meV in the second, and that gain is counted. One that runs out of steps may have up to 50 meV left. The size correction (after Kumagai and Oba) uses a static permittivity of 8.8 to 9.1 by axis.", "Only the nearest neighbours are listed, so longer bonds may be left out.", "The remaining notes are on the crystal's structure and ground state.", "The gap in r²SCAN is typically 20 to 30% too narrow, by our tests."], "caution": "Some of these results are doubtful; see the notes after them.", "values": {"host_band_gap_eV": 2.54, "stable_charges": null, "transition_levels": [{"charges": "+1/-1", "above_valence_band_eV": null, "below_conduction_band_eV": null}]}, "structure": {"cell": {"a": 3.953, "c": 5.709}, "sites": [["Cd", "1a", 0, 0, 0], ["Zn", "1c", 0.5, 0.5, 0.5], ["S", "2g", 0, 0.5, 0.276]], "relaxed_in": "r²SCAN", "starting_structure": "a calculated one from the Materials Project"}, "ground_state": {"method": "r²SCAN", "program": "our DFT code", "energy_above_hull_meV_per_atom": 20, "magnetic_order": "none"}, "notes_on_the_results": {"notes": ["VASP then ran HSE06 on four of the defect's structures and on the perfect cell, with the atoms held. Those are the states that were stable in r²SCAN or might become so, and the hybrid hasn't tested any other charge. The valence-band top is the perfect cell's highest level, moved by r²SCAN's step from its k-point to the true top, and the gap of 2.5 eV is HSE06's by our DFT code.", "As the Fermi level rises through the gap, the defect's charge seems to go from +1 to −1. (+1/−1) isn't settled: at a charge of 0, the study in r²SCAN traps its electron, and the hybrid binds it less than that study does, and by under 0.6 eV if at all, on a structure from that study. Whatever that state's energy, the charges +1 and −1 cross 2.08 eV above the valence-band top and 0.46 eV below the conduction-band bottom, so the donor level is at least that deep. The charge of −1 may not be stable at all, since the state at a charge of 0 may lie lower.", "Counting from the valence-band top, the study from r²SCAN's energies, in the same gap, has (+1/0) at 1.85 eV; (0/−1) unsettled at 2.03 eV. Not all of that study's levels are settled.", "At a charge of +1, it has 2 Zn at 2.19 Å and 1 Cd at 2.84 Å, where S had 2 Zn at 2.35 Å and 2 Cd at 2.53 Å. At a charge of −1, it has 2 Zn at 2.01 Å, where S had 2 Zn at 2.35 Å and 2 Cd at 2.53 Å, and lies 1.2 Å off the site.", "The study in r²SCAN traps an electron 0.69 eV from the conduction-band bottom, at a charge of 0. Methods can differ by half an eV or more on such a carrier, even on one structure.", "These further numbers aren't settled. A state at a charge of 0 isn't counted, since a carrier is bound less than in the study in r²SCAN. If it is counted, then by HSE06's own states, at +1, 0 and −1, the metastable (+1/0) lies 0.30 eV below the conduction-band bottom.", "HSE06 often makes so wide a gap too narrow, by a few tenths of an eV or, in the widest, by over 2 eV, so levels may lie further from one edge or both than is given, and one just inside the true gap may be missed.", "The remaining notes are on the crystal's structure and ground state.", "Another structure of this formula, one built by analogy in space group I-42d, lies 12 meV per atom below the crystal."]}, "run_times": {"this_property": ["Our DFT code, r²SCAN single point (4 atoms, 96 k-points): 2 s on 4 vCPUs (Intel Xeon).", "Our DFT code, HSE06 single point (4 atoms, 108 k-points): 6 s on 16 vCPUs (Intel Xeon).", "Our DFT code, r²SCAN single point with band energies (4 atoms, 216 k-points, bands at 4 k-points): 4 s on 4 vCPUs (Intel Xeon).", "Our DFT code, r²SCAN DFPT Γ-point phonons, permittivity and Born charges with their ground state (4 atoms, 150 k-points, 600-point k-mesh for the field's response in a reduced basis): 1.7 min on 4 vCPUs (Intel Xeon).", "pydefect, finite-size charge corrections, 15 runs: 1 to 4 s each on 4 vCPUs, summing to 39 s.", "Its runs, timed or not, include those on the perfect crystal, and the semilocal search for the defect's structures."]}}